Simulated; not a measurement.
{"formula": "Sr5V3O12F", "space_group": "P6_3/m", "property": "point defect", "of": {"defect": "F on O's site", "site": ["O", "12i", 0.0918, 0.3411, 0.5675]}, "method": {"name": "HSE06 supercell at one k-point, with the atoms held where r²SCAN left them after a search in PBEsol, and corrected for its size", "program": "VASP 6.6.1, with our DFT code for the band gap and the permittivities, and pydefect 0.10.1 for the correction"}, "notes": ["Each charge's spin was chosen at a k-point that splits degenerate levels, and in PBEsol unless another came close there, so a higher one may be the true one. Only the nearest neighbours are listed, so longer bonds may be left out.", "In such a compound of V, HSE06's gap may be too wide as well as too narrow, and the levels' depths err with it.", "The remaining notes are on the crystal's structure and ground state.", "In our tests on thirteen oxides of pentavalent V, the gap in r²SCAN was from 13% narrower than the measured one to 30% wider, and more often wider."], "caution": "Some of these results are doubtful; see the notes after them.", "structure": {"cell": {"a": 10.008, "c": 7.43}, "sites": [["Sr", "4f", "1/3", "2/3", 0.0011], ["Sr", "6h", 0.0097, 0.2494, 0.25], ["V", "6h", 0.3991, 0.3678, 0.25], ["O", "6h", 0.1656, 0.6825, 0.25], ["O", "6h", 0.5297, 0.1268, 0.25], ["O", "12i", 0.0918, 0.3411, 0.5675], ["F", "2a", 0, 0, 0.25]], "relaxed_in": "r²SCAN", "starting_structure": "a calculated one from the Materials Project"}, "values": {"host_band_gap_eV": 5.66, "stable_charges": null, "transition_levels": [{"charges": "+1/0", "above_valence_band_eV": 3.4, "below_conduction_band_eV": 2.26}, {"charges": "0/-1", "above_valence_band_eV": null, "below_conduction_band_eV": null}]}, "ground_state": {"method": "r²SCAN", "program": "our DFT code", "energy_above_hull_meV_per_atom": 0, "magnetic_order": "none"}, "notes_on_the_results": {"notes": ["Charges from +1 to −1 were calculated, in a supercell of 84 atoms whose images lie 10.0 Å apart. There, at one mean-value k-point, away from Γ, VASP relaxed 14 defect structures with PBEsol, and then, with r²SCAN, the best at each charge that the defect held. A relaxation stops, often at its first step in the second functional, once it is predicted to gain under 4 meV more in the first or 8 meV in the second, and that gain is counted. One that runs out of steps may have up to 50 meV left. The size correction (after Kumagai and Oba) uses a static permittivity of 8.3 to 10.6 by axis. Of three sites it is on the one that is lowest at a charge of +1, by 0.03 and 0.09 eV in PBEsol. Its other charges were started only there, and on another site its levels may differ.", "VASP then ran HSE06 on three of the defect's structures and on the perfect cell, with the atoms held. Those are the states that were stable in r²SCAN or might become so, and the hybrid hasn't tested any other charge. The valence-band top is the perfect cell's highest level, moved by r²SCAN's step from its k-point to the true top, and the gap of 5.7 eV is HSE06's by our DFT code.", "The study in r²SCAN has these doubts. At a charge of −1, but for the move of the conduction-band bottom to HSE06's, electrons are bound hardly more deeply than in the perfect crystal, if at all, and may lie on the host. So that charge isn't counted. Whether a charge more negative than 0 is stable isn't known, since that turns on an energy that this method can't give. The hybrid ran only on its structures, so a level beside a charge of −1 isn't settled here either.", "As the Fermi level rises through the gap, the defect's charge seems to go from +1 to 0, then −1. (+1/0) lies 3.40 eV above the valence-band top and 2.26 eV below the conduction-band bottom. (0/−1) isn't settled, and came out 5.22 eV above the valence-band top and 0.44 eV below the conduction-band bottom.", "Counting from the valence-band top, the study from r²SCAN's energies, in the same gap, has (+1/0) at 3.75 eV; (0/−1) at 5.01 eV. Not all of that study's levels are settled.", "At a charge of +1, it has 1 V at 1.83 Å and 1 Sr at 2.55 Å, where O had 1 V at 1.70 Å and 1 Sr at 2.52 Å. At a charge of 0, with one unpaired electron and 90% of the atoms' spin on one V, it has 1 V at 1.93 Å and 2 Sr at 2.52 Å, where O had 1 V at 1.70 Å and 2 Sr at 2.52 to 2.64 Å, and lies 0.5 Å off the site. At a charge of −1, with two unpaired electrons and 94% of the atoms' spin on one V, it has 1 V at 1.95 Å and 2 Sr at 2.47 to 2.60 Å, where O had 1 V at 1.70 Å and 2 Sr at 2.52 to 2.64 Å.", "At a charge of −1, HSE06 leaves a force of 2.5 eV/Å, net of any in the perfect cell, on an atom, so that state might gain up to some tenths of an eV by relaxing."], "on_the_method": {"known_error": "This sort of defect wasn't checked systematically, but donors' levels deeper than 0.1 eV were 0.3 eV from measured ones on average, and anion vacancies' 0.5 eV."}}, "run_times": {"this_property": ["Our DFT code, r²SCAN single point (42 atoms, 3×3×3 k-mesh): 19 s on 4 vCPUs (AMD EPYC).", "Our DFT code, HSE06 single point with band energies (42 atoms, 12 k-points, bands at 6 k-points): 4.7 min on 16 vCPUs (AMD EPYC).", "Our DFT code, r²SCAN single point with band energies (42 atoms, 36 k-points, bands at 4 k-points): 13 s on 16 vCPUs (AMD EPYC).", "Our DFT code, r²SCAN DFPT Γ-point phonons, permittivity and Born charges with their ground state (42 atoms, 3×3×3 k-mesh, further k-points of its own for the field's response): 3.0 min on 16 vCPUs (AMD EPYC).", "pydefect, finite-size charge corrections, 16 runs: 2 to 3 s each on 4 vCPUs, summing to 39 s.", "Its runs, timed or not, include those on the perfect crystal, and the semilocal search for the defect's structures."]}}